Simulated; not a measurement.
{"formula": "CsFePaO5", "space_group": "C2/c", "property": "electric field gradients and quadrupole couplings", "method": {"name": "r²SCAN+U (U = 2.5 eV on Fe)", "program": "dft", "known_error": "In our tests on 74 crystals, none a known magnet or with a U, 83 quadrupole couplings lay typically 10% from the measured ones, but small ones can be far off, and in four salts with nearly degenerate d orbitals Fe's Mössbauer splittings were mostly 1.6 to 3 times too large."}, "notes": ["The gradients are for atoms at rest. Vzz is the tensor's principal value of largest size. A coupling is the size of eQVzz/h, for the isotope's tabulated quadrupole moment Q (Stone, IAEA, INDC(NDS)-0833, 2021). A site's number counts its element's sites in the structure's order.", "Spin–orbit coupling is left out, which can move the gradients at and beside Pa. In our tests it moved some heavy elements' by next to nothing, and Bi's in Bi₂Se₃ by over half.", "The gradients are those of the magnetic state, whose order, uneven filling of the orbitals or slight distortion can give a site a gradient or an asymmetry that the structure's symmetry forbids. Where it makes a site's atoms differ, the largest is given. An NQR line leaves out the hyperfine field of that order, which would split it.", "The remaining notes are on the crystal's structure and ground state.", "Few compounds of Pa have been made, so a missing competing phase is likelier than usual.", "In our tests on oxides, the gap in r²SCAN with a U missed measured ones by 0.5 eV on average, and was about as often too wide as too narrow.", "With spin–orbit coupling a gap in r²SCAN+U is usually too narrow, so it needn't be nearer the real one than the gap without.", "r²SCAN+U can choose the wrong magnetic order, or give one to a crystal that really has none."], "caution": "Some of these results are doubtful; see the notes after them.", "structure": {"cell": {"a": 8.12, "b": 10.397, "c": 8.021, "beta": 122.77}, "sites": [["Cs", "4e", 0, 0.3374, 0.25], ["Fe", "4e", 0, 0.6968, 0.25], ["Pa", "4a", 0, 0, 0], ["O", "4e", 0, 0.0655, 0.25], ["O", "8f", 0.0828, 0.1908, 0.6368], ["O", "8f", 0.2013, 0.4156, 0.8582]], "relaxed_in": "r²SCAN+U (U = 2.5 eV on Fe)", "starting_structure": "a calculated one from the Alexandria database"}, "values": {"sites": {"Cs": {"Vzz_1e21_V_per_m2": 13.9, "asymmetry": 0.97, "isotope": "133Cs", "quadrupole_coupling_size_MHz": 1.15, "highest_NQR_line_MHz": 0.221}, "Fe": {"Vzz_1e21_V_per_m2": 4.71, "asymmetry": 0.03}, "Pa": {"Vzz_1e21_V_per_m2": null}, "O1": {"Vzz_1e21_V_per_m2": -1.32, "asymmetry": 0.71, "Vzz_axis": "along b", "isotope": "17O", "quadrupole_coupling_size_MHz": 0.817, "highest_NQR_line_MHz": 0.227}, "O2": {"Vzz_1e21_V_per_m2": 7.2, "asymmetry": 0.28, "Vzz_axis": "at 13° to its shortest bond (to Fe)", "isotope": "17O", "quadrupole_coupling_size_MHz": 4.45, "highest_NQR_line_MHz": 1.32}, "O3": {"Vzz_1e21_V_per_m2": 7.76, "asymmetry": 0.36, "Vzz_axis": "at 14° to its shortest bond (to Fe)", "isotope": "17O", "quadrupole_coupling_size_MHz": 4.81, "highest_NQR_line_MHz": 1.41}}}, "ground_state": {"method": "r²SCAN+U", "program": "dft", "energy_above_hull_meV_per_atom": 162, "magnetic_order": "antiferromagnetic"}, "notes_on_the_results": {"notes": ["In 10²¹ V/m², Vzz comes out as +54.8 (asymmetry 0.14) at Pa. That isn't given as a value, since the f shell may be partly filled, and this calculation can't be relied on for which of its orbitals are filled.", "By Löwdin's projections, O1's p orbital along the axis of Vzz holds 1.60 electrons, and the two across it 1.56 each on average; O2's p orbital along the axis of Vzz holds 1.51 electrons, and the two across it 1.68 each on average; O3's p orbital along the axis of Vzz holds 1.49 electrons, and the two across it 1.70 each on average. These counts move charge from anions to cations, so they compare only between sites with like neighbours, and to about 0.03 electron. In our tests such counts followed large changes of a gradient, but not always those of about 10%.", "Where the asymmetry is near 1, Vzz's sign and axis say little.", "The remaining notes are on the crystal's structure and ground state.", "The electrons with a U may settle in several states, and this is the lowest that a search found in this cell.", "The ground state's band edges weren't searched for again with spin–orbit coupling, so its gap with that may be too wide."]}, "run_times": {"this_property": ["r²SCAN+U single point with electric field gradients (32 atoms, 72 k-points, spin-polarised): 57 s on 16 vCPUs (Intel Xeon).", "r²SCAN+U single point (32 atoms, 72 k-points, spin-polarised): 92 s on 16 vCPUs (Intel Xeon).", "Together these used 40 vCPU-minutes."]}}